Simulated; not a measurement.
{"formula": "MgTaCoIr", "space_group": "F-43m", "property": "magnetic moments under pressure", "method": {"name": "r²SCAN, from cells of slightly less and more volume with the shape and atoms relaxed, at 0 K", "program": "dft", "known_error": "In our tests of r²SCAN on three strongly magnetic metals, the net moment's fall with pressure was within 12% of the measured one in two of them, but three times too small in YFe₂, and in 29 crystals whose d ln m/d ln V was 1 or more, another meta-GGA found no magnetic order in half, and typically differed by a factor of two in the rest."}, "notes": ["The values leave out spin–orbit coupling.", "The remaining notes are on the crystal's structure and ground state.", "r²SCAN can give a metal moments that are too large, or that the real one lacks, and can choose the wrong order."], "structure": {"cell": {"a": 6.178}, "sites": [["Mg", "4a", 0, 0, 0], ["Ta", "4b", 0.5, 0.5, 0.5], ["Co", "4c", 0.25, 0.25, 0.25], ["Ir", "4d", 0.75, 0.75, 0.75]], "relaxed_in": "r²SCAN", "starting_structure": "a calculated one from the Alexandria database"}, "values": {"log_moment_slope_with_log_volume": 1.16, "hydrostatic_bulk_modulus_GPa": 197}, "ground_state": {"method": "r²SCAN", "program": "dft", "energy_above_hull_meV_per_atom": 0, "magnetic_order": "antiferromagnetic"}, "notes_on_the_results": {"notes": ["With 2% less and more volume (steps of 0.02 in ln V), and the shape and atoms relaxed, in the same magnetic order, the pressure changes by +4.12 and −3.77 GPa, which is a bulk modulus of 197 GPa.", "The integral of the spin density's size, which is 0.49 μB per atom, changes by −2.33% when squeezed and by +2.32% when stretched, so d ln m/d ln V is 1.16."]}, "run_times": {"this_property": ["r²SCAN relaxation in a fixed cell, 5 runs (8 atoms, 720 k-points, spin-polarised, 1 step): 14 to 20 s each on 16 vCPUs (AMD EPYC), summing to 86 s."]}}